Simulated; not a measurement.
{"formula": "TiMo(PO4)3", "space_group": "R3c", "property": "band gap", "method": {"name": "HSE06, without phonons or spin–orbit coupling", "program": "dft", "known_error": "In our one test on a magnet of a 4d or 5d metal HSE06's gap was about 2 eV wider than the measured one, and in 44 magnetic insulators of 3d metals it missed by 0.7 eV on average."}, "notes": ["Those differ slightly, which adds to the error of any difference between the runs, and can by itself fail a check.", "An atomic sphere holds only a third to three quarters of a 4d or 5d ion's spin.", "The remaining notes are on the crystal's structure and ground state.", "The gap in r²SCAN+U may be too narrow, but a U on Mo or W can also open a gap in a crystal that is really a metal.", "r²SCAN+U can choose the wrong magnetic order, or give one to a crystal that really has none.", "A U can give moments to a compound with one d electron that really has none, as it does the metal SrVO₃, and VO₂, whose ions really pair."], "caution": "Some of these results are doubtful; see the notes after them.", "values": {"band_gap_eV": 1.86, "gap_type": "direct", "valence_top_at": "Γ", "conduction_bottom_at": "Γ", "least_direct_gap_eV": 1.86, "sizes_of_the_largest_moments_within_atomic_spheres_μB": {"Mo": 0.54}}, "structure": {"cell": {"a": 8.633, "c": 21.44}, "sites": [["Ti", "6a", 0, 0, -0.0004], ["Mo", "6a", 0, 0, 0.2201], ["P", "18b", 0.0029, 0.2859, 0.1096], ["O", "18b", 0.0205, 0.1927, 0.0527], ["O", "18b", 0.0283, 0.1961, 0.772], ["O", "18b", 0.1573, 0.468, 0.8361], ["O", "18b", 0.1657, 0.4708, 0.1157]], "relaxed_in": "r²SCAN+U (U = 1.4 eV on Ti and 2.7 eV on Mo)", "starting_structure": "a calculated one from the Materials Project"}, "ground_state": {"method": "r²SCAN+U", "program": "dft", "energy_above_hull_meV_per_atom": 19, "band_gap_eV": 1.4, "magnetic_order": "antiferromagnetic", "kind_of_order_is_decided_in_this_method": false}, "notes_on_the_results": {"notes": ["HSE06 can hold up moments and open a false gap in a compound of a 4d or 5d metal that is really a metal, as many ruthenates and molybdates are.", "The remaining notes are on the crystal's structure and ground state.", "The magnetic order is undecided, since the lowest states are too close to rank with confidence.", "The gap depends on the order: in r²SCAN+U and on the same k-points, another state, with a net moment of 1.0 μB per formula unit, has a gap that is 0.32 eV narrower."]}, "run_times": {"this_property": ["HSE06 single point with band energies (34 atoms, 16 k-points, bands at 2 k-points, spin-polarised): 2.0 min on 16 vCPUs (AMD EPYC).", "PBEsol+U single point, 2 runs (34 atoms, 9 k-points, spin-polarised): 17 to 19 s each on 4 vCPUs (AMD EPYC).", "PBEsol+U search for the lowest filling of the orbitals (34 atoms, 9 k-points, spin-polarised, light settings): 96 s on 4 vCPUs (AMD EPYC).", "HSE06 single point with band energies (34 atoms, 16 k-points, bands at 2 k-points, spin-polarised): 6.5 min on 16 vCPUs (Intel Xeon).", "Together these used 2.4 vCPU-hours."]}}